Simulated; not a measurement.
{"formula": "MgBr2", "space_group": "P-3m1", "property": "spin–orbit splittings at the band edges", "method": {"name": "r²SCAN with spin–orbit coupling", "program": "dft", "known_error": "In our tests on 11 semiconductors with no atom heavier than tellurium, r²SCAN's split-off energies were typically 5% under the measured ones (in Carrier and Wei, arXiv:cond-mat/0403409), while its gaps are usually too narrow, and its spin splittings have had only one test against measurement (Sakano et al., arXiv:1205.3005)."}, "notes": ["The bands, and so the gap, were made self-consistent with spin–orbit coupling, with no atom moved.", "The crystal has an inversion, which with time reversal keeps every level twofold, so no band's spins are split.", "The remaining notes are on the crystal's structure and ground state.", "The gap of a halide in r²SCAN+rVV10 is typically 25 to 35% too narrow, by our tests."], "values": {"r²SCAN_gap_without_the_coupling_eV": 5.2, "r²SCAN_gap_with_the_coupling_eV": 5.07, "valence_top_at": "Γ", "conduction_bottom_at": "Γ", "valence_split_off_energy_eV": 0.55, "valence_spin_splitting_meV": 0, "valence_spin_splitting_coefficient_α_eV_Å": 0, "conduction_spin_splitting_meV": 0, "conduction_spin_splitting_coefficient_α_eV_Å": 0}, "measured": ["Measured: band gap 8.2 eV."], "structure": {"cell": {"a": 3.828, "c": 6.262}, "sites": [["Mg", "1a", 0, 0, 0], ["Br", "2d", "1/3", "2/3", 0.2395]], "relaxed_in": "r²SCAN+rVV10", "starting_structure": "a calculated one from the Materials Project"}, "ground_state": {"method": "r²SCAN+rVV10", "program": "dft", "energy_above_hull_meV_per_atom": 0, "magnetic_order": "none"}, "notes_on_the_results": {"notes": ["Without the coupling, the valence edge at Γ has three levels within 184 meV. With it, the second pair of levels there lies 137 meV lower than the first, and the third 581 meV lower. By its spin, the third is taken as part of the next level, which without the coupling is twofold and lies 618 meV from the edge. The fourth pair lies 633 meV lower than the first. With the first two, it fits one threefold level which the crystal field has split, with a split-off energy of 546 meV, though the levels' orbitals weren't examined.", "Without the coupling, the conduction edge isn't a threefold level that lies clear of the other bands, so it gets no split-off energy."]}, "run_times": {"this_property": ["r²SCAN single point, 2 runs (3 atoms): 4 s (576 k-points) and 5 s (144 k-points) on 4 vCPUs (AMD EPYC).", "r²SCAN single point with band energies, 2 runs (3 atoms, 144 k-points): 4 s (bands at 4 k-points) and 6 s (bands at 125 k-points) on 4 vCPUs (AMD EPYC).", "r²SCAN+SOC single point with band energies (3 atoms, 144 k-points, with a search for the band edges over many further k-points): 7 s on 4 vCPUs (AMD EPYC).", "Together these used 1.7 vCPU-minutes."]}}